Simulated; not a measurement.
{"formula": "ZnCo2O4", "space_group": "Fd-3m", "property": "the optical frequencies, with the atoms that move in each", "method": {"name": "lattice dynamics at Γ, starting from the crystal as relaxed in PBE+U (U = 3.32 eV on Co)", "program": "our DFT code", "run_in": "PBE+U", "as_run": ["Our DFT code calculated the vibrations at Γ by perturbation theory in PBE+U, for the relaxed crystal."], "in_general": "The harmonic frequencies at the zone centre of the primitive cell are calculated in the ground state's own method and magnetic order, for a metal or an insulator. They leave out the longitudinal shift, anharmonicity and the rest of the zone, so they can't show that a crystal is stable. Against 15 or more crystals' measurements, r²SCAN's and HSE06's highest frequency was typically 2 or 3% off, more if soft. Our DFT code gives the force constants, or VASP the forces on displaced atoms, from which our own scripts take them. The scripts impose the crystal's symmetry and the acoustic sum rule, and find the modes."}, "notes": ["Our DFT code calculated the vibrations at Γ by perturbation theory in PBE+U, for the relaxed crystal."], "values": {"lowest_optical_vibration_at_Γ_in_cm⁻¹": 175, "highest_vibration_at_Γ_without_the_longitudinal_shift_in_cm⁻¹": 683}, "structure": {"origin_choice": 2, "cell": {"a": 8.159}, "sites": [["Zn", "8a", 0.125, 0.125, 0.125], ["Co", "16d", 0.5, 0.5, 0.5], ["O", "32e", 0.2642, 0.2642, 0.2642]], "relaxed_in": "PBE+U (U = 3.32 eV on Co)", "starting_structure": "a calculated one from the Materials Project"}, "notes_on_the_results": {"notes": ["Optical vibrations at Γ in cm⁻¹, each with the element that has the largest share of its kinetic energy: 175 (×3, 95% Zn), 192 (×3, 65% Zn), 239 (×3, 77% Co), 356 (×2, 98% Co), 375 (×3, 82% Co), 450 (×3, 100% O), 460 (100% Co), 481 (×2, 100% O), 508 (×3, 97% O), 511 (×2, 98% O), 513 (×3, 77% O), 558 (×3, 71% O), 602 (×3, 98% O), 640 (×3, 83% O), 665 (100% O), 683 (100% O). In a polar crystal these are the transverse frequencies.", "Each element's frequency in cm⁻¹, if one of its atoms moved in every primitive cell, all in step, with the other atoms held, as a root mean square over sites and directions: Zn 204, Co 368 and O 528. The root mean square of all the frequencies at Γ, with the three acoustic ones as zero, is 452 cm⁻¹."]}, "run_times": {"this_calculation": ["Our DFT code, PBE+U DFPT Γ-point phonons with their ground state (14 atoms, 5×5×5 k-mesh): 57 s on 4 vCPUs (AMD EPYC)."]}}